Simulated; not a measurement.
{"formula": "Cs3RbCo2Cl8", "space_group": "P-3m1", "property": "magnetic ground state among collinear orders", "method": {"name": "r²SCAN+U+rVV10 (U = 2.3 eV on Co)", "program": "dft", "known_error": "On oxides and halides with a U in our tests, it told rightly whether a magnet has a net moment or is an antiferromagnet in 158 of 184, missed measured ordered moments by 0.3 μB on average, and gave an order to 10 of 11 that really have none. Its competing phases and elements may have used any of our builds. Put on one zero, their energies agreed within 0.13 meV per atom in nine of ten, but about one magnetic run in fifty ended in another state."}, "notes": ["The moments are spins alone, and a site's is that within a sphere whose radius is about 0.4 of its atom's shortest bond.", "A label such as Cl1 counts that element's sites, in the structure's order.", "In our tests on five chlorides and bromides, the gap in r²SCAN with a U was up to 1.5 eV too narrow."], "caution": "Some of these results are doubtful; see the notes after them.", "structure": {"cell": {"a": 7.493, "c": 9.747}, "sites": [["Cs", "1a", 0, 0, 0], ["Cs", "2d", "1/3", "2/3", 0.3711], ["Rb", "1b", 0, 0, 0.5], ["Co", "2d", "1/3", "2/3", 0.8071], ["Cl", "2d", "1/3", "2/3", 0.0355], ["Cl", "6i", 0.1742, 0.8258, 0.709]], "relaxed_in": "r²SCAN+U+rVV10 (U = 2.3 eV on Co)", "starting_structure": "a calculated one from the Alexandria database"}, "values": {"magnetic_order": "antiferromagnetic", "kind_of_order_is_decided_in_this_method": false, "net_moment_μB_per_formula_unit": 0.0, "site_moments_μB": {"Co": [2.57, -2.57], "Cl1": [0.05, -0.05], "Cl2": [0.04, -0.04]}, "list_of_orders": [{"order": "spins opposed in 2/3 of the Co–Co pairs at 5.73 Å and 1/3 at 7.39 Å", "energy_meV_per_magnetic_atom": -0.4}, {"order": "spins opposed in 1/3 of the Co–Co pairs at 5.73 Å and 1/3 at 7.39 Å", "energy_meV_per_magnetic_atom": -0.4}, {"order": "the ground state's order (spins opposed in all of the Co–Co pairs at 5.73 Å and all at 7.39 Å)", "energy_meV_per_magnetic_atom": -0.3}, {"order": "spins opposed in 2/3 of the Co–Co pairs at 5.73 Å and 2/3 at 7.39 Å", "energy_meV_per_magnetic_atom": -0.3}, {"order": "parallel spins", "energy_meV_per_magnetic_atom": 0}]}, "ground_state": {"method": "r²SCAN+U+rVV10", "program": "dft", "energy_above_hull_meV_per_atom": 59}, "notes_on_the_results": {"notes": ["By their coarse meshes of k-points, the list's energies can be several meV off.", "The lowest orders that were compared lie within 1 meV per magnetic atom of each other, so in this method the crystal would order only below about 10 K, if at all, unless other pairs of spins couple more strongly.", "The magnetic order is undecided, since the lowest states are too close to rank with confidence. One of them has a net moment of 6.0 μB per formula unit, and the values are for another. Spins are opposed in all of the Co–Co pairs at 5.73 Å and in all at 7.39 Å. The spins form alternating (001) layers, 3.8 to 6.0 Å apart.", "This is the lowest state found from nine collinear starts. The list's distances and energies, per Co, are from rougher runs with fewer k-points, on the structure relaxed from parallel spins. With the full k-points, and relaxed only where that promised a gain, this state lies 0.3 meV per Co below parallel spins. Relaxing this order promised next to no gain, so its structure is the one to which the parallel start relaxed. The order that is lowest in the list has no final run to set against this one, so the pattern of the opposed spins is in doubt. The gap depends on the order: in r²SCAN+U+rVV10 and on the same k-points, another state, with a net moment of 6.0 μB per formula unit, has a gap that is 0.09 eV narrower. The list leaves out further states, from −0.2 up.", "The electrons with a U may settle in several states, and this is the lowest that a search found in this cell."]}}